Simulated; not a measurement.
{"formula": "Mg5Pt2", "space_group": "Ibam", "property": "electric field gradients and quadrupole couplings", "method": {"name": "r²SCAN", "program": "dft", "known_error": "These runs use's own PAW data, which differ from the ground state's."}, "notes": ["The gradients are for atoms at rest. Vzz is the tensor's principal value of largest size. A coupling is the size of eQVzz/h, for the isotope's tabulated quadrupole moment Q (Stone, IAEA, INDC(NDS)-0833, 2021). A site's number counts its element's sites in the structure's order.", "Spin–orbit coupling is left out, which can move the gradients at and beside Pt. In our tests it moved some heavy elements' by next to nothing, and Bi's in Bi₂Se₃ by over half.", "We haven't compared a gradient at Pt with measurement, so the known error doesn't cover it."], "caution": "Some of these results are doubtful; see the notes after them.", "structure": {"cell": {"a": 6.728, "b": 13.094, "c": 5.771}, "sites": [["Mg", "4a", 0, 0, 0.25], ["Mg", "8g", 0, 0.2336, 0.25], ["Mg", "8j", 0.1528, 0.4179, 0], ["Pt", "8j", 0.2377, 0.623, 0]], "relaxed_in": "r²SCAN", "starting_structure": "a calculated one from the Alexandria database"}, "values": {"sites": {"Mg1": {"Vzz_1e21_V_per_m2": -0.34, "asymmetry": 0.49, "isotope": "25Mg", "quadrupole_coupling_size_MHz": 1.65, "highest_NQR_line_MHz": 0.475}, "Mg2": {"Vzz_1e21_V_per_m2": 0.67, "asymmetry": 0.2, "isotope": "25Mg", "quadrupole_coupling_size_MHz": 3.22, "highest_NQR_line_MHz": 0.958}, "Mg3": {"Vzz_1e21_V_per_m2": -1.43, "asymmetry": 0.72, "isotope": "25Mg", "quadrupole_coupling_size_MHz": 6.89, "highest_NQR_line_MHz": 1.91}, "Pt": {"Vzz_1e21_V_per_m2": -8.53, "asymmetry": 0.15, "Vzz_axis": "at 50° to its shortest bond (to Mg)"}}}, "ground_state": {"method": "r²SCAN", "program": "dft", "energy_above_hull_meV_per_atom": 11, "magnetic_order": "none"}, "notes_on_the_results": {"notes": ["By Löwdin's projections in the DFT code, Pt's d orbitals hold 9.54 electrons, and dxy + dx²−y² − (dxz + dyz)/2 − dz² is +0.02, with z along the axis of Vzz. These counts move charge from anions to cations, so they compare only between sites with like neighbours, and to about 0.03 electron. A positive imbalance makes Vzz more positive, but uneven p orbitals, which aren't counted, often outweigh it.", "The gradient at Pt is what is left of large parts that cancel.", "At Mg1, Mg2 and Mg3, a coarser mesh of k-points may change the gradient by up to a quarter, or by 0.04 × 10²¹ V/m² where it is small.", "The remaining notes are on the crystal's structure and ground state.", "Another structure of this formula, one built by analogy with a form of Mg₅Pd₂, in space group P6_3/mmc, lies 7 meV per atom below the crystal."]}, "run_times": {"this_property": ["r²SCAN single point with electric field gradients (14 atoms, 768 k-points): 2.0 min on 4 vCPUs (Intel Xeon).", "r²SCAN single point with electric field gradients on a coarser k-mesh as a check (14 atoms, 360 k-points): 69 s on 4 vCPUs (Intel Xeon).", "r²SCAN single point (14 atoms, 360 k-points): 9 s on 16 vCPUs (AMD EPYC).", "Together these used 15 vCPU-minutes."]}}